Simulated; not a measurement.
{"formula": "EuTl2", "space_group": "P6_3/mmc", "property": "altermagnetism and spin splitting", "method": {"name": "r²SCAN", "program": "dft", "known_error": "Its classing of a given order agreed with a second analysis for all 137 antiferromagnets in our tests, so it is as sure as the calculated order and structure."}, "notes": ["These values belong to the calculated collinear order, which may well not be the real one, and another order would have others.", "The values leave out spin–orbit coupling.", "The remaining notes are on the crystal's structure and ground state.", "r²SCAN puts Eu's filled 4f levels too high, which narrows the gap of a compound of divalent Eu or closes it, and its volume can be 5% too small.", "r²SCAN can choose the wrong magnetic order in a metal."], "caution": "The crystal's structure or ground state is in some doubt; see the notes after the results.", "values": {"is_altermagnet": false, "largest_spin_moment_within_a_sphere_μB": 6.95}, "structure": {"cell": {"a": 5.083, "c": 8.076}, "sites": [["Eu", "2b", 0, 0, 0.25], ["Tl", "4f", "1/3", "2/3", 0.0487]], "relaxed_in": "r²SCAN", "starting_structure": "a measured one from the Crystallography Open Database"}, "ground_state": {"method": "r²SCAN", "program": "dft", "energy_above_hull_meV_per_atom": 0, "magnetic_order": "antiferromagnetic"}, "notes_on_the_results": {"notes": ["In the calculated order, spins are parallel out to 4.04 Å, and opposed in 2/3 of the Eu–Eu pairs at 5.08 Å and in 2/3 at 6.49 Å. The real crystal's pattern can be another.", "It isn't an altermagnet, since a translation takes one spin's atoms to the other's, which makes the two spins' bands the same at every k-point. None of the orders that were searched is one.", "The remaining notes are on the crystal's structure and ground state.", "Learned potentials relaxed some other structures of this formula and put them higher, and DFT didn't calculate them, so one may still be lower.", "Spin–orbit coupling takes the ground state's density of states at the Fermi level from 0.20 to 0.26 per eV per atom."]}}